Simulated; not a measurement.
{"material": "amorphous Ni₅₀B₃₈Ta₁₂", "nominal_atomic_percent": {"B": 38.0, "Ni": 50.0, "Ta": 12.0}, "how_its_cells_were_made": "The learned potential PET-MAD-S 1.6 cooled 6 melts of about 100 atoms (starting temperature 3200 to 3900 K) at 89 to 110 K/ps, with its pressure corrected to DFT's, to 45% of their starting temperature, and then to 300 K in a few ps. VASP, in r²SCAN at one k-point, without spin, then relaxed each glass's atoms and volume at 0 K. So fast a quench leaves more disorder than a real glass has, and the composition may really crystallise or unmix.", "cell": "Number 4 of 6. One cell's values scatter about the glass's.", "atoms_in_the_cell": {"B": 38, "Ni": 50, "Ta": 12}, "structure": {"method": "A learned potential's quench, relaxed in r²SCAN by VASP.", "cubic_cell_side_angstrom": 9.848, "positions_angstrom": {"B": [[2.1, 0.6, 0.35], [0.26, 0.25, 6.84], [1.25, 6.87, 8.57], [4.77, 1.25, 7.47], [9.4, 5.38, 1.07], [8.15, 0.14, 9.55], [6.71, 4.11, 6.28], [4.37, 5.42, 7.95], [1.86, 3.5, 5.42], [1.96, 8.52, 4.69], [4.73, 0.41, 3.43], [7.54, 5.59, 5.91], [5.37, 8.42, 5.99], [3.29, 5.21, 1.36], [8.79, 3.74, 0.53], [6.31, 3.36, 2.41], [2.63, 6.56, 7.34], [1.54, 6.77, 3.81], [2.67, 8.06, 8.3], [1.4, 3.7, 7.78], [0.23, 7.91, 1.19], [3.36, 1.65, 0.98], [5.77, 6.11, 0.42], [7.37, 2.47, 3.51], [0.23, 3.26, 1.65], [9.64, 0.42, 2.71], [4.86, 6.66, 3.78], [7.09, 3.03, 7.58], [8.16, 3.3, 8.87], [8.4, 0.98, 3.88], [5.09, 3.7, 5.45], [6.44, 1.41, 7.05], [3.67, 1.61, 2.72], [9.34, 1.54, 5.94], [7.91, 7.71, 8.14], [1.1, 5.46, 7.34], [8.68, 8.99, 3.69], [6.57, 9.84, 0.39]], "Ni": [[6.69, 4.29, 4.28], [6.09, 1.76, 9.07], [1.66, 0.12, 8.36], [5.44, 0.6, 5.52], [5.24, 2.38, 3.86], [7.46, 2.13, 5.46], [9.14, 6.52, 7.01], [6.38, 7.84, 9.41], [3.07, 6.96, 5.34], [1.17, 4.84, 2.87], [2.38, 2.79, 3.61], [3.16, 6.93, 2.53], [8.32, 1.42, 7.75], [5.3, 5.73, 5.71], [1.35, 1.97, 6.62], [1.96, 8.35, 0.3], [8.31, 4.27, 2.42], [9.5, 6.7, 2.57], [0.07, 9.8, 0.69], [1.19, 8.14, 6.7], [0.43, 0.2, 4.73], [1.42, 6.14, 0.82], [3.62, 2.39, 5.84], [3.3, 9.6, 1.97], [5.43, 5.42, 2.27], [6.74, 3.85, 0.54], [6.69, 9.83, 3.53], [5.4, 1.08, 1.59], [1.17, 8.7, 2.77], [6.82, 7.33, 6.6], [9.26, 9.07, 8.28], [4.53, 7.38, 7.61], [1.19, 5.42, 5.32], [5.15, 3.51, 7.46], [1.31, 1.52, 1.97], [2.48, 5.06, 8.87], [4.62, 4.55, 9.69], [4.44, 8.55, 4.27], [7.48, 6.3, 1.26], [3.93, 6.9, 0.14], [8.94, 5.31, 4.51], [6.08, 9.4, 7.64], [9.79, 7.62, 4.75], [8.09, 8.68, 1.78], [9.23, 7.04, 9.52], [2.78, 0.55, 4.22], [4.32, 3.32, 1.84], [3.1, 4.68, 6.59], [2.16, 3.57, 0.95], [9.78, 4.8, 8.97]], "Ta": [[9.16, 3.85, 6.66], [3.25, 9.62, 6.52], [3.54, 4.77, 3.98], [8.03, 1.69, 1.51], [3.15, 2.42, 8.62], [7.98, 9.36, 5.89], [0.37, 2.19, 9.29], [5.45, 8.15, 1.91], [4.21, 9.6, 9.37], [6.91, 5.41, 8.26], [9.81, 2.85, 4.04], [7.2, 7.04, 3.96]]}}, "density": {"method": "The volume that VASP's r²SCAN gave after the learned potential's quench.", "known_error": "Against 31 measured amorphous metals it was 3% high on average, and its root-mean-square error in a change was 9%.", "g_per_cm3": 9.59}, "resistivity": {"method": "Calculated by the Kubo–Greenwood formula, in r²SCAN without spin, by our plane-wave PAW DFT code, at 500 eV on a shifted 3×3×3 mesh. The formula's delta function is broadened to a half-width of 0.1 eV at 1/e of its height. The conductivity is averaged over the axes. The structure is VASP's relaxed one, with no thermal motion, so the temperature enters only by the Fermi function. Spin–orbit coupling, localisation beyond the cell, and a real sample's impurities, voids and surfaces are left out.", "known_error": "It narrowly missed our bar on 93 measured amorphous metals with under 40% of Mn, Fe and Co. It was about 10% low on average, and the root-mean-square error of the logarithm was 26% (32% among films), against 53% for one constant. By a split made afterwards, the 71 that are based on transition metals give 21% against 28%, with 83% of clearly different pairs in the right order, where our bar is 85%. All ten that measure over 300 µΩ cm came out at 0.4 to 0.7 of that. Only one of the 93 held nitrogen, and none was a boride or phosphide of an early transition metal.", "at_300_k_microohm_cm": 185.0, "at_other_broadenings_microohm_cm": {"0.05 eV": 180.0, "0.2 eV": 180.0, "0.4 eV": 178.0}, "notes_on_the_results": {"cautions": ["Among the checked alloys that were calculated at 100 to 200 µΩ cm, one constant did as well as this method (22%), so a small difference from another such alloy may not be real."]}}, "density_of_states": {"method": "Our sums over the same levels, in r²SCAN without spin, by our plane-wave PAW DFT code, each broadened by exp(−x²/s²) with s = 0.15 eV, and counting both spins.", "known_error": "It wasn't checked against measurements. A measured Sommerfeld coefficient is larger than the bare one, by the electrons' coupling to vibrations and spins.", "at_the_fermi_level_per_ev_and_atom": 0.46}, "run_times": ["r²SCAN ground state and Kubo–Greenwood sums in our DFT code (100 atoms): 145 s on 16 vCPUs (AMD EPYC)."]}